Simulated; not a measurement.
{"formula": "Sc5TiNi6", "space_group": "Immm", "property": "optical response and colour of a metal", "method": {"name": "r²SCAN", "program": "dft", "known_error": "In our tests on 21 metals, its reflectance near 633 nm missed the measured one by 4 percentage points in the median, but by 19 to 28 in copper, TiN and AuAl₂, and in an earlier test by 38 in VN."}, "notes": ["The spectrum is that of independent particles, without local fields or spin–orbit coupling. The free electrons' damping isn't calculated, but taken as 0.1 eV. The transitions between bands are smeared by 0.1 eV, and their lifetimes, which would smooth peaks and dips, are left out.", "A reflectance is a flat surface's at normal incidence, and the colour is that of its mirror reflection in daylight. They and ε are means over polarisations. The film is free-standing and has that mean ε, and the sunlight is AM1.5G. The sphere is far smaller than the wavelength, and a value for a range is a mean over photon energy. The dip is the lowest clear local minimum from 390 to 750 nm, and its place is only rough.", "The lowest plasmon is taken as the first energy at which ε₁ rises through zero with an ε₂ under 2, or under 5 if that zero is sharp. The strongest peak of energy loss can lie far higher. Over 8 eV ε₁ often grazes zero, so the plasmon can be many eV wide, and another zero could have counted. Its energy hasn't been tested against measurement."], "structure": {"cell": {"a": 4.396, "b": 6.254, "c": 13.303}, "sites": [["Sc", "2a", 0, 0, 0], ["Sc", "4i", 0, 0, 0.3303], ["Sc", "4j", 0.5, 0, 0.1655], ["Ti", "2d", 0.5, 0, 0.5], ["Ni", "4h", 0, 0.226, 0.5], ["Ni", "8l", 0, 0.2659, 0.1548]], "relaxed_in": "r²SCAN", "starting_structure": "a calculated one from the Alexandria database"}, "values": {"unscreened_plasma_energy_of_free_electrons_eV": 5.04, "least_unscreened_plasma_energy_over_polarisations_eV": 4.46, "polarisation_of_plasmon_and_onset": "along a", "lowest_plasmon_eV": 13.64, "interband_onset_eV": null, "reflectance_percent": {"450 nm": 39, "550 nm": 35, "633 nm": 41, "650 nm": 42}, "permittivity_at_633_nm": {"ε1": -0.08, "ε2": 9.1}, "dip_in_reflectance": {"wavelength_nm": 530, "reflectance_percent": 34}, "interband_ε2": {"0.5 eV": 34, "0.75 eV": 21, "1 eV": 20, "1.25 eV": 12, "1.5 eV": 9.6, "2 eV": 8.8, "3 eV": 14, "5 eV": 9.8}, "plasmonic_quality_−ε1/ε2_at_633_nm": 0.01, "colour_CIELAB": {"L*": 67, "a*": 6, "b*": -3, "C*": 7}, "sunlight_absorbed_by_an_opaque_piece_percent": 42, "daylight_through_a_10_nm_film_percent": 43, "width_of_hyperbolic_range_eV": 0.0, "absorption_of_a_small_sphere_in_water_um2_per_um3": {"400 to 700 nm": 18, "700 to 1350 nm": 9.0}, "mean_interband_ε2_from_800_to_2500_nm": 18}, "ground_state": {"method": "r²SCAN", "program": "dft", "energy_above_hull_meV_per_atom": 18, "magnetic_order": "none"}, "notes_on_the_results": {"notes": ["The free electrons' plasma energy is 5.04 eV (5.4 along a, 5.2 along b and 4.5 along c). The plasmon is given for light polarised along a, where the crystal conducts best. That polarisation's ε₁ first rises through zero at 1.99 eV, but with an ε₂ of 9.4 that is too damped to count as a plasmon. The lowest zero that is sharp, or has little loss, is the plasmon at 13.64 eV.", "Up to 8 eV, the mean ε₂ of the transitions between bands has local peaks of 15 at 3.4 eV and 4.7 at 7.2 eV. For light polarised along a, the ε₂ of the transitions between bands is already over 1 at 0.3 eV, the lowest energy that is looked at, so no onset is given. A clear window, in which it stays under 1 just above the plasmon, is looked for only where the plasmon lies under 5 eV.", "At 633 nm, by axis, ε is −0.19 + 9.4i along a, 0.27 + 8.9i along b and −0.32 + 9.0i along c.", "Between 0.5 and 5 eV, a small sphere of it in water absorbs with its most prominent peak at 1.80 eV, where its cross-section for each volume is 22 μm² per μm³ and ε is −2.3 + 8.5i for the polarisation that absorbs most. By 5 eV that cross-section has risen further, to 55. The sphere's plasmon needs ε₁ near −3.5 and a small ε₂.", "From 3.49 eV to 3.82 eV, ε₁ is negative for one polarisation and positive for another, and that is the widest of several such stretches. But to count as hyperbolic it has to be larger in size than ε₂ in both, and no such range is 0.05 eV wide. Within that stretch it comes nearest at 3.58 eV, where ε is −0.97 + 15i along a, 0.66 + 14i along b and 0.89 + 14i along c."]}, "run_times": {"this_property": ["r²SCAN single point with independent-particle optics (12 atoms, 320 k-points, 160-point k-mesh for the optics, 206 bands, k·p interpolation between the k-points): 2.6 min on 4 vCPUs (AMD EPYC)."]}}